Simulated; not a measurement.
{"formula": "Zr2Pd3Cu4", "space_group": "C2/m", "property": "plasma frequency and Fermi velocity", "method": {"name": "r²SCAN", "program": "The DFT code and BoltzTraP2 26.3.1", "known_error": "In our tests on 28 metals, its plasma frequencies missed the measured ones by 13% in the median and were mostly too high, most of all in the magnets Fe and FeSn, at 1.7 and 2.6 times the measured."}, "notes": ["BoltzTraP2 interpolated the bands from 1101 irreducible k-points. The sums over the Fermi surface are at 300 K, without spin–orbit coupling. The plasma frequency is Drude's, unscreened. All electrons are taken to have one mean free path λ, which isn't calculated. Correlations that make electrons heavier are left out."], "structure": {"cell": {"a": 8.837, "b": 3.859, "c": 8.331, "beta": 109.72}, "sites": [["Zr", "4i", 0.3314, 0, 0.7733], ["Pd", "2a", 0, 0, 0], ["Pd", "4i", 0.3355, 0, 0.436], ["Cu", "4i", 0.0016, 0, 0.6637], ["Cu", "4i", 0.3345, 0, 0.1082]], "relaxed_in": "r²SCAN", "starting_structure": "a calculated one from the Alexandria database"}, "values": {"plasma_frequency_eV": 3.65, "rms_fermi_velocity_1e5_m_per_s": 4.57, "resistivity_times_mean_free_path_1e-16_ohm_m2": 18.7, "lowest_plasma_frequency_eV": 3.22, "highest_plasma_frequency_eV": 4.09, "resistivity_times_mean_free_path_along_best_axis_1e-16_ohm_m2": 15.5, "resistivity_times_mean_free_path_along_worst_axis_1e-16_ohm_m2": 22.9}, "ground_state": {"method": "r²SCAN", "program": "dft", "energy_above_hull_meV_per_atom": 102, "magnetic_order": "none"}, "notes_on_the_results": {"notes": ["The plasma frequency is 4.09 eV along b, 3.58 at 4° from [101] and 3.22 at 7° from [10−1], with a root mean square of 3.65. On their own k-mesh, these sums have 0.36 states per eV and atom at the Fermi level.", "The resistivity times λ is 15.5 × 10⁻¹⁶ Ω m² along b, 19.2 at 18° from the normal to the bc plane and 22.9 at 18° from c, with a harmonic mean of 18.7."]}, "run_times": {"this_property": ["r²SCAN single point with band energies, 6 runs (9 atoms, 320 k-points): from 11 s (bands at 320 k-points) to 37 s (bands at 551 k-points) on 16 vCPUs, summing to 2.4 min.", "BoltzTraP2, band interpolation and Boltzmann transport, 3 runs (9 atoms, 5 bands): from 6 s (448 irreducible k-points) to 8 s (1,101 irreducible k-points) on 4 vCPUs (Intel Xeon), summing to 21 s.", "Together these used 39 vCPU-minutes."]}}